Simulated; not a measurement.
{"formula": "Nb4Ru7Ge6", "space_group": "Im-3m", "property": "Bader charges", "method": {"name": "r²SCAN, with Bader's analysis of the density", "program": "our DFT code", "known_error": "In our tests on over 100 crystals, our DFT code's and VASP's mean charges of an element differed by 0.01 e in the median, and by about 0.3 e at most, in perchlorates, where our DFT code's match a calculation with all the electrons."}, "notes": ["Sites are numbered by element in the order of the structure's list, and are given only where an element's atoms differ by 0.05 e or more.", "A Bader charge is not an oxidation state: in a salt it's usually smaller, and in an alloy it also counts how the atoms share the space.", "Our own script averages the atoms' charges, and gives any maximum of the density on a bond between two like atoms of a non-metal or metalloid to those atoms.", "Electrons between the atoms, as in an electride, count as an atom's unless the density has a maximum there."], "structure": {"cell": {"a": 8.008}, "sites": [["Nb", "8c", 0.25, 0.25, 0.25], ["Ru", "2a", 0, 0, 0], ["Ru", "12d", 0.25, 0, 0.5], ["Ge", "12e", 0.3083, 0, 0]], "relaxed_in": "r²SCAN", "starting_structure": "a calculated one from the Alexandria database"}, "values": {"mean_charges_e": {"Nb": 1.38, "Ru": -0.59, "Ge": -0.23}, "charges_of_unlike_sites_e": {"Ru1": -0.66, "Ru2": -0.58}, "mean_basin_volumes_Å3": {"Nb": 13.6, "Ru": 16.2, "Ge": 14.8}}, "ground_state": {"method": "r²SCAN", "program": "our DFT code", "energy_above_hull_meV_per_atom": 106, "magnetic_order": "none"}, "run_times": {"this_property": ["Our DFT code, r²SCAN single point with Bader charges (17 atoms, 7×7×7 k-mesh): 19 s on 4 vCPUs (AMD EPYC)."]}}